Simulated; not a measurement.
{"formula": "Cs2Mn(SO4)2·6H2O", "space_group": "P2_1/c", "property": "magnetic ordering temperature, exchange couplings and magnons", "method": {"name": "r²SCAN+U (U = 1.7 eV on Mn) fit to collinear orders' energies, with a classical Monte Carlo", "program": "The DFT code and UppASD 6.0.2", "known_error": "On oxides and fluorides with a U it was mostly too low, and came within a quarter of the measured ordering temperature for 7 of 9 in our first test but only 1 of 11 in a second, where it gave 0.1 to 2 times the measured one, and it was far too high for a ferromagnetic iodide."}, "notes": ["These values belong to the calculated collinear order, which may well not be the real one, and another order would have others.", "The couplings are from the energies of collinear orders, with the relaxed crystal held. 13 runs were made, in cells of up to 124 atoms. The k-meshes have 6 to 12 points.", "The model leaves out anisotropy, which can hold a collinear order against a small gain.", "The Curie–Weiss temperature is much rougher than an ordering temperature, and can have the wrong sign where couplings compete.", "A coupling's neighbours are the number of such pairs that an atom of its first site has, on average.", "With the same couplings, quantum spins S would have mean-field and Curie–Weiss temperatures (S + 1)/S times as large as these classical ones.", "With a U the couplings and magnons may still be too strong. Classical spins order too low, which can hide that in the temperature.", "The remaining notes are on the crystal's structure and ground state.", "In our tests on oxides of divalent Mn or Ni, the gap in r²SCAN with a U was mostly too narrow, by up to 1.8 eV.", "r²SCAN+U can choose the wrong magnetic order, or give one to a crystal that really has none."], "caution": "Some of these results are doubtful; see the notes after them.", "structure": {"cell": {"a": 6.389, "b": 12.954, "c": 9.385, "beta": 107.09}, "sites": [["Cs", "4e", 0.3546, 0.1439, 0.6327], ["Mn", "2a", 0, 0, 0], ["H", "4e", 0.025, 0.6869, 0.6576], ["H", "4e", 0.0796, 0.6012, 0.7814], ["H", "4e", 0.0897, 0.1314, 0.2425], ["H", "4e", 0.3209, 0.1026, 0.2188], ["H", "4e", 0.3182, 0.6439, 0.5206], ["H", "4e", 0.3444, 0.5659, 0.4015], ["S", "4e", 0.2615, 0.6442, 0.1023], ["O", "4e", 0.0008, 0.1139, 0.8237], ["O", "4e", 0.0614, 0.681, 0.1374], ["O", "4e", 0.1647, 0.1148, 0.1682], ["O", "4e", 0.2012, 0.5783, 0.968], ["O", "4e", 0.3041, 0.5702, 0.4944], ["O", "4e", 0.3983, 0.5825, 0.2299], ["O", "4e", 0.3917, 0.7339, 0.0797]], "relaxed_in": "r²SCAN+U (U = 1.7 eV on Mn)", "starting_structure": "a measured one from the Crystallography Open Database"}, "values": {"curie_temperature_K": null, "mean_field_temperature_K": null, "curie_weiss_temperature_K": 0.15, "model_keeps_the_order": false, "magnon_bandwidth_meV": null, "mean_spins_with_what_they_induce_μB": {"Mn": 5.0}, "chief_couplings": [{"pair": "Mn–Mn", "distance_Å": 6.39, "neighbours": 2, "J_meV": 0.02}, {"pair": "Mn–Mn", "distance_Å": 8.0, "neighbours": 4, "J_meV": 0.0}, {"pair": "Mn–Mn", "distance_Å": 9.34, "neighbours": 4, "J_meV": 0.0}, {"pair": "Mn–Mn", "distance_Å": 9.38, "neighbours": 2, "J_meV": 0.0}]}, "ground_state": {"method": "r²SCAN+U", "program": "dft", "energy_above_hull_meV_per_atom": 0, "magnetic_order": "ferromagnetic", "kind_of_order_is_decided_in_this_method": false}, "notes_on_the_results": {"notes": ["They are fitted to E = −Σ J e·e over pairs of unit vectors, so a positive J favours parallel spins. There are 4 couplings, out to 9.4 Å, which take in those of longer bonds. The fit misses the energies by 0.00 meV per spin, where those energies span 0.05 meV per spin.", "All of one atom's couplings add up to: Mn +0.04 meV.", "Cooled in UppASD, the model ends in a spiral or canted state, 0.01 meV per spin below this order. That gain is 21.1% of the cooled state's energy. In that state the Mn–Mn pairs at 8.00 Å that are parallel in this order have a mean cosine of −0.92, and the Mn–Mn pairs at 9.34 Å that are parallel in this order have a mean cosine of −0.92.", "In a classical Monte Carlo (UppASD) the cooled state orders at 0.06 K, against 0.19 K in mean field. Since that state isn't the collinear order that was calculated, neither of its temperatures is given as a value. In one direction its order has next to no stiffness, since its layers or chains are hardly coupled or since couplings cancel, and a lone layer or chain of such spins never quite orders. So the Monte Carlo's figure is only an estimate: the temperature at which the order spreads across the finite sample that was simulated, or across one of its layers. Whether and where the real crystal orders would depend on its anisotropy and on quantum fluctuations, which are left out.", "The remaining notes are on the crystal's structure and ground state.", "The magnetic order is undecided, since the lowest states are too close to rank with confidence.", "The gap depends on the order: in r²SCAN+U and on the same k-points, another state, with opposed spins and no net moment, has a gap that is 0.07 eV wider."]}, "run_times": {"this_property": ["r²SCAN+U single point, 13 runs (spin-polarised): from 16 s (62 atoms, 12 k-points) to 42 s (124 atoms, 10 k-points) on 16 vCPUs (AMD EPYC), summing to 5.8 min.", "UppASD, classical Heisenberg Monte Carlo temperature scan with the model's ground state (2 spins and 12 couplings per cell, supercells of some thousands of spins): 76 s on 16 vCPUs (AMD EPYC).", "Together these used 1.9 vCPU-hours."]}}